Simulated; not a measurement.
{"formula": "RbCdRhBr6", "space_group": "P312", "property": "refractive index and optical absorption", "method": {"name": "r²SCAN+rVV10 by independent particles, moved to HSE06's gap, without excitons, local fields, phonons or spin–orbit coupling", "program": "dft", "known_error": "In our tests on 54 crystals with direct gaps over 1.2 eV, it missed the refractive index measured below the gap by 3% on average, while Abbe numbers were about a quarter too high, and absorption near the edge was often only half the measured."}, "notes": ["If this gap lies between the filled and the empty d levels of Rh, excitations within that shell can absorb light far below it.", "The onsets share the error of HSE06's gap. In our tests on 13 compounds of Ru, Rh or Os without moments, to which it gave under 2.3 eV, HSE06's gap was always wider than the measured one, by 0.35 eV on average.", "The remaining notes are on the crystal's structure and ground state.", "In our tests on compounds of Rh, Ir, Pd, Pt or Au with oxygen or a halogen, the gap in r²SCAN+rVV10 was typically 30 to 50% narrower than HSE06's, which may itself be too wide."], "values": {"refractive_index_at_long_wavelengths": 1.94, "electronic_permittivity": 3.77, "refractive_index_at_589_nm": 2.03, "refractive_index_at_589_nm_by_polarisation": {"across c": 2.05, "along c": 1.98}, "birefringence_at_long_wavelengths": 0.051, "birefringence_at_589_nm": 0.069, "abbe_number": 13, "onset_of_direct_absorption_at_1_per_μm_eV": 3.21, "onset_above_band_gap_eV": 0.05, "onset_of_direct_absorption_at_10_per_μm_eV": 3.31, "direct_absorption_at_589_nm_per_μm": 0, "efficiency_of_an_ideal_solar_cell_0.5_μm_thick_by_direct_absorption_percent": 2.7}, "structure": {"cell": {"a": 6.809, "c": 7.494}, "sites": [["Rb", "1a", 0, 0, 0], ["Cd", "1d", "1/3", "2/3", 0.5], ["Rh", "1f", "2/3", "1/3", 0.5], ["Br", "6l", 0.3775, 0.0302, 0.6954]], "relaxed_in": "r²SCAN+rVV10", "starting_structure": "a calculated one from the Alexandria database"}, "ground_state": {"method": "r²SCAN+rVV10", "program": "dft", "energy_above_hull_meV_per_atom": 60, "magnetic_order": "none"}, "notes_on_the_results": {"notes": ["Every transition is moved up by 1.14 eV, which makes the least direct gap 3.20 eV, as in HSE06. The band gap in HSE06 is 3.16 eV, and without phonons nothing is absorbed between the two.", "The transition across r²SCAN+rVV10's least direct gap, at L, is forbidden or nearly so: its Kane energy 2|p|²/m is under 0.01 eV. The first transition at that point whose mean Kane energy is 1 eV or more lies 1.50 eV higher.", "The polarisations' onsets lie close together: their spread, from where one reaches 1 per μm to where all do, is 0.01 eV.", "Up to 10 eV, the mean ε₂, smoothed by 0.1 eV, has 5 peaks, of which the lowest in energy and the most prominent are 1.4 at 3.4 eV, 4.5 at 4.7 eV, 6.7 at 5.9 eV and 3.0 at 7.1 eV.", "Sunlight (AM1.5G) offers 1.2 mA/cm² above the band gap of 3.16 eV, of which a film 500 nm thick on a mirror, with no reflection at its front, absorbs 1.0. With only the radiative loss of a perfect absorber with that gap, a film's efficiency would be 2.7%."]}, "run_times": {"this_property": ["HSE06 single point with band energies (9 atoms, 48 k-points, bands at 5 k-points): 39 s on 16 vCPUs (AMD EPYC).", "r²SCAN+rVV10 single point with independent-particle optics (9 atoms, 4×4×4 k-mesh, 102 bands, k·p interpolation between the k-points): 60 s on 4 vCPUs (Intel Xeon).", "r²SCAN+rVV10 single point with independent-particle optics (9 atoms, 4×4×4 k-mesh, 1 k-point for the optics, 24 empty bands): 36 s on 4 vCPUs (Intel Xeon).", "Together these used 17 vCPU-minutes."]}}